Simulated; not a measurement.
{"property": "capture of carriers at a defect's level", "host": "α-Al₂O₃", "formula": "Al2O3", "space_group": "R-3c", "defect": "La on a site of Al next to an interstitial Cu", "symbol": "La_Al–Cu_i", "level": "(0/-1)", "method": "Every value is calculated by DFT, and not measured, in our plane-wave PAW DFT code. Each is under its method's name: the screened hybrid HSE06; DD-r²SCAN, which is r²SCAN with a share of 1/ε∞ = 0.322 of unscreened exact exchange; the middle-range hybrid HISS; or plain r²SCAN, whose gap is too narrow. The cell has 190 sites, on r²SCAN's lattice, with one mean-value k-point and smooth cutoffs centred on 510 eV (HSE06 and HISS) and 540 eV (DD-r²SCAN and r²SCAN). Each charge's start came from a search of many sites, shapes and spins in r²SCAN and HSE06, on an earlier build. HSE06 relaxed those starts. To find two states that a downhill path joins, one charge's structure is then given the other charge and relaxed. Each method relaxed both states at those spins, and followed each along the line through the minima, with closed shells kept unpolarised. Lower electronic states were searched for at both minima's structures, and not at the other points. The points take a looser SCF tolerance than the default, which moved a test's energy by under 0.2 meV. Where the carrier leaves its orbital on the defect, the difference of the two curves is extended as a straight line. Levels have Kumagai and Oba's correction (Phys. Rev. B 89, 195205), and count from that method's own band edges. The ions beyond the cell are added, as a second vibration that a point charge displaces, to the relaxation energies, Huang–Rhys factors, light, barriers and cross-sections. Cross-sections follow Alkauskas, Yan and Van de Walle (Phys. Rev. B 90, 075202), on each method's anharmonic curves. All take HSE06's electron–phonon coupling with the bands within 26 meV of the edge, uncorrected for the cell's charge, and a point charge's Sommerfeld factor at HSE06's harmonic mean mass. That analysis is by our own code. There is no spin–orbit coupling, dispersion term, vibrational entropy or narrowing of the gap by vibrations.", "lab_check": {"result": "This kind missed most of the marks that were set before it was compared with measurements. Only its levels passed. The figures are HSE06's, mostly for Si, Ge and GaN, and no gate oxide or silicon nitride was checked.", "levels": "Passed in HSE06 and DD-r²SCAN, and missed in the other two. 55 of 57 were found, and missed by 0.13 eV on average (10% of the gap), and by up to 0.67. DD-r²SCAN's missed by 0.13, HISS's by 0.18 and r²SCAN's by 0.28. Differences within a host missed by 0.14 eV, which is 90% of their mean size, though those over 0.2 eV had the right sign in 93% of pairs. The only three in oxides (Ga₂O₃ and ZnO) were all about 0.4 eV too shallow (34 to 71% of their depth). HSE06's gaps of GaN and AlN are 8% too narrow, and the other hybrids' 5 to 16% too wide. Oxides' gaps may be further off.", "relaxation_energies": "Missed. 20 were too large by 0.17 eV on average (53% of the measured mean), as an offset and not a factor, and the other hybrids' were larger still. In GaN about 0.07 eV of that comes from how the measured ones are defined. Changes within a host were good to 28%, and those over 0.1 eV had the right sign in 96% of pairs. Ten phonon energies were 37% too low, largely as they leave out the ions beyond the cell.", "light": "Missed. All 16 energies were too low, by 0.45 eV on average (17%; DD-r²SCAN's missed by 12% and HISS's by 11%) and by up to 1.3 in ZnO, though changes over 0.2 eV within a host all had the right sign. Ten widths in GaN were within 11% on average, but their order was unreliable.", "cross_sections": "Missed badly. 30 of 44 got a value. The 16 that release under three times their relaxation energy were off by a median factor of 10, and by up to 10⁵. The other 14 were off by a median factor of about 6,000, and by up to 10¹⁰ or more, nearly all too low, as were all 7 at attractive centres.", "barriers": "Missed. The cross-sections' own had a value for only 11, which missed by 0.02 eV on average, or as much as their size. Of the 16 classical barriers on the curves, 8 were under 0.1 eV, and the rest were 0.12 to 2.3 eV. So a high barrier or a small cross-section here doesn't show that the real capture is slow."}, "known_error": "A random sample, of 69 levels of 25 defects, was repeated in HSE06 in a cell about twice as large, at one k-point. In gaps over 2 eV the levels moved by 0.3% of the gap on average, the relaxation energies by 1.5% of their mean and the barriers by 5% of theirs. In narrower gaps those were 1.3%, 7% and 27%, the last mostly in a few cases. Cross-sections typically moved under twofold, but at worst by over 10⁵ (in Ge). By the later, fuller set of those repeats, about one in nine distances between the minima, and one in seven Huang–Rhys factors, moved by 10% or more. Searching 26 crossings in all coordinates changed their barriers by about 20% of their mean, and lowered 5 by over 0.1 eV. In a small cell, VASP's HSE06 repeated 172 sums of the two relaxation energies to 0.3% of their mean in the wider gaps, and to 0.5% in the narrower. In one more it ended in another electronic state, and was 55% higher. A barrier that rests on an extended curve is rough. Searching 61 defects again, with three times the random moves, found a lower state at 7 of their 183 stable charges (4%).", "definitions": "Q is the mass-weighted distance along the straight line from the higher charge's minimum (x = 0) to the lower's (x = 1). A charge's relaxation energy is its energy at the other's structure above its own minimum. Its phonon energy is from the cell's curvature along Q about that minimum, and its Huang–Rhys factor counts the phonons in its relaxation. A barrier on the curves is the least classical energy at which the two states meet, with the carrier at its band's edge. Tunnelling or a crossing off the line can make a real activation energy far lower, and a repulsive centre's field adds to it. Marcus's is (released − λ)²/4λ, for the mean relaxation energy λ, where the two are within twofold. A capture is inverted if it releases more than the final charge's relaxation energy. Light's energies are vertical ones, between the level and that band's edge. They're given where they lie in the gap and both charges keep the carrier on the defect, and don't show that it glows. A width is at half height, for a Gaussian. It takes one vibration along the line for all those in the cell, and so is narrower than they would give wherever soft and stiff ones both take part. A cross-section is for direct capture by many phonons alone, into one final structure, and is the coefficient over √(3kT/m), with the density-of-states mass. It leaves out capture through excited or hydrogen-like states, other vibrations, Auger capture and light, so a real one can be far larger. The carrier is taken to be in its band, though many oxides trap holes by themselves. A host's atom between the sites, with an empty site beside it, has sometimes just swung aside by about 1 Å, with its bonds whole. A small v is a vacancy.", "notes_with_values_in_HSE06_unless_they_name_another_method": ["Some of these results are doubtful; see the notes after them."], "band_gap_eV": {"HSE06": 8.11, "DD-r²SCAN": 10.15, "HISS": 9.45, "r²SCAN": 7.15}, "level_above_valence_band_eV": {"HSE06": 6.47, "DD-r²SCAN": 7.74, "HISS": 7.28, "r²SCAN": 5.9}, "distance_between_the_minima_u½Å": {"HSE06": 4.29, "DD-r²SCAN": 4.52, "HISS": 4.44, "r²SCAN": 6.31}, "longest_move_of_an_atom_Å": {"HSE06": 0.66, "DD-r²SCAN": 0.67, "HISS": 0.66, "r²SCAN": 1.12}, "part_of_each_relaxation_energy_from_ions_beyond_the_cell_eV": 0.39, "states": [{"charge": 0, "net_spin_μB": 1, "structure_in_HSE06": "One Cu lies between the sites, with 6 O at 2.00 to 2.48 Å and 4 Al at 2.22 to 2.54 Å. One La lies 0.50 Å from a 6-fold site of Al, with 9 O at 2.15 to 2.94 Å and 1 Cu at 2.75 Å. Those two atoms are 2.75 Å apart.", "relaxation_energy_eV": {"HSE06": 2.34, "DD-r²SCAN": 2.54, "HISS": 2.54, "r²SCAN": 2.52}, "phonon_energy_meV": {"HSE06": 35, "DD-r²SCAN": 36, "HISS": 37, "r²SCAN": 44}, "Huang_Rhys_factor": {"HSE06": 59.0, "DD-r²SCAN": 63.0, "HISS": 62.0, "r²SCAN": 52.0}}, {"charge": -1, "net_spin_μB": 0, "structure_in_HSE06": "One O lies between the sites, with 4 Al at 1.82 to 1.98 Å and 2 O at 2.18 to 2.25 Å. One Cu lies between the sites, with 6 O at 2.00 to 2.58 Å and 4 Al at 2.21 to 2.33 Å. One La lies 0.52 Å from a 6-fold site of Al, with 9 O at 2.14 to 2.94 Å. A 4-fold site of O is empty, 1.22 Å from the O, 1.45 Å from the Cu and 3.06 Å from the La.", "relaxation_energy_eV": {"HSE06": 1.82, "DD-r²SCAN": 2.05, "HISS": 2.08, "r²SCAN": 1.37}, "phonon_energy_meV": {"HSE06": 49, "DD-r²SCAN": 50, "HISS": 50, "r²SCAN": 52}, "Huang_Rhys_factor": {"HSE06": 33.0, "DD-r²SCAN": 37.0, "HISS": 37.0, "r²SCAN": 22.0}}], "electron_capture": {"reaction": "La_Al–Cu_i(0) + e⁻ → La_Al–Cu_i(-1)", "centre": "neutral", "energy_released_eV": {"HSE06": 1.64, "DD-r²SCAN": 2.41, "HISS": 2.16, "r²SCAN": 1.25}, "barrier_on_the_curves_eV": {"HSE06": 0.01, "DD-r²SCAN": 0.04, "HISS": 0.0, "r²SCAN": 0.01}, "Marcus's_barrier_eV": {"HSE06": 0.02, "DD-r²SCAN": 0.0, "HISS": 0.0, "r²SCAN": 0.06}, "emitted_light_eV": {"DD-r²SCAN": 0.36, "HISS": 0.08}, "absorbed_light_that_frees_the_carrier_eV": {"HSE06": 3.98, "DD-r²SCAN": 4.95, "HISS": 4.7, "r²SCAN": 3.77}, "direct_multiphonon_cross_section_at_300_K_cm²": {"HSE06": 6.1e-14, "DD-r²SCAN": 2.9e-14, "HISS": 6.9e-14}, "its_range_among_the_hybrids_in_decades": 0.4, "in_HSE06": {"coupling_eV_per_u½Å": 0.056, "coupling_taken_at": "La_Al–Cu_i(-1)", "Sommerfeld_factor_at_300_K": 1.0, "coefficient_at_300_K_cm³_per_s": 1.2e-06, "cross_section_cm²": {"150 K": 9.3e-14, "450 K": 4.6e-14}, "its_activation_energy_near_300_K_eV": -0.02}}, "hole_capture": {"reaction": "La_Al–Cu_i(-1) + h⁺ → La_Al–Cu_i(0)", "centre": "attractive", "energy_released_eV": {"HSE06": 6.47, "DD-r²SCAN": 7.74, "HISS": 7.28, "r²SCAN": 5.9}, "barrier_on_the_curves_eV": {"HSE06": "over 2.5", "DD-r²SCAN": "over 2.5", "HISS": "over 2.5", "r²SCAN": "over 2.5"}, "Marcus's_barrier_eV": {"HSE06": 2.33, "DD-r²SCAN": "over 2.5", "HISS": "over 2.5", "r²SCAN": 2.01}, "emitted_light_eV": {"HSE06": 4.14, "DD-r²SCAN": 5.2, "HISS": 4.74, "r²SCAN": 3.38}, "its_width_at_0_K_eV": {"HSE06": 0.67, "DD-r²SCAN": 0.67, "HISS": 0.68, "r²SCAN": 0.62}, "absorbed_light_that_frees_the_carrier_eV": {"DD-r²SCAN": 9.79, "HISS": 9.36}, "doubts_on_the_cross_section": "An attractive centre often captures much faster through its hydrogen-like states.", "direct_multiphonon_cross_section_at_300_K_cm²": {"HSE06": "under 1e-24", "DD-r²SCAN": "under 1e-24", "HISS": "under 1e-24"}, "in_HSE06": {"coupling_eV_per_u½Å": 0.0012, "coupling_taken_at": "La_Al–Cu_i(0)", "Sommerfeld_factor_at_300_K": 15.0}}, "agreement_between_methods": {"the_level_lies": {"in the gap's upper half": "HSE06, DD-r²SCAN, HISS and r²SCAN"}, "the_lower_barrier_on_the_curves_is": {"the electron's": "HSE06, DD-r²SCAN, HISS and r²SCAN"}, "the_electron's_capture_is": {"not inverted": "HSE06 and r²SCAN", "inverted": "DD-r²SCAN and HISS"}, "the_hole's_capture_is": {"inverted": "HSE06, DD-r²SCAN, HISS and r²SCAN"}, "range_of_λ_among_the_hybrids_as_percent_of_its_mean": 10}, "atoms_in_HSE06": {"orbital_that_takes_the_carrier": "By Löwdin's projections at x = 0.5 and one k-point, which can make like atoms differ, it has 17% on Cu1 (mostly s), 16% on Al3 (mostly p), 15% on O2 (mostly p), 12% on La1 (mostly d) and 7% on O3 (mostly p), and 2% on the half of the atoms that is furthest from the defect.", "bonds_and_near_distances_that_change_most_Å_from_0_to_-1": ["O2–Al5 2.898 → 1.920", "O2–Cu1 2.019 → 2.488", "O1–Al4 2.168 → 2.467", "Al5–O9 1.977 → 2.264", "Al5–O10 1.966 → 2.228", "O8–Al4 1.933 → 2.142"], "columns": "atom | place at x = 0, in Å from the defect's middle | move to x = 1, in Å | moments at x = 0 and 1, in μB | Bader charges likewise", "nearest_atoms": ["Cu1 | -1.02 -0.86 0.35 | -0.02 -0.15 -0.02 | 0.19 0.00 | 0.09 -0.62", "La1 | 1.02 0.86 -0.35 | -0.02 -0.04 -0.01 | 0.16 0.00 | 1.99 2.03", "O1 | -2.18 -1.98 1.55 | -0.06 0.09 0.13 | 0.01 0.00 | -1.66 -1.65", "O2 | -0.65 -2.19 -1.11 | -0.18 -0.23 -0.59 | 0.16 0.00 | -1.64 -1.73", "O3 | 0.39 -0.48 1.79 | -0.06 0.05 -0.03 | 0.09 0.00 | -1.63 -1.64", "O4 | 1.97 -1.03 -0.73 | 0.01 -0.01 -0.02 | 0.03 0.00 | -1.66 -1.66", "O5 | 2.15 2.66 -0.72 | -0.02 -0.03 0.00 | 0.01 0.00 | -1.64 -1.64", "O6 | -1.11 1.05 -0.78 | -0.01 -0.02 0.03 | 0.04 0.00 | -1.63 -1.62", "Al1 | -1.51 -0.52 -1.78 | 0.00 -0.05 0.00 | 0.04 0.00 | 2.56 2.55", "Al2 | -1.37 -0.45 2.55 | -0.02 0.01 0.02 | 0.01 0.00 | 2.57 2.58", "O7 | -3.11 -0.62 -0.74 | -0.02 0.01 0.01 | 0.01 0.00 | -1.71 -1.71", "Al3 | 1.10 -1.96 0.75 | -0.06 -0.02 0.00 | 0.11 0.00 | 2.51 2.48", "Al4 | -1.39 -3.35 0.06 | 0.09 0.09 -0.22 | 0.01 0.00 | 2.58 2.52", "O8 | -2.11 -4.50 1.44 | 0.01 0.04 -0.01 | 0.00 0.00 | -1.72 -1.72", "Al5 | -1.38 -3.25 -3.71 | 0.09 0.12 0.28 | 0.00 0.00 | 2.59 2.59", "O9 | -2.84 -3.25 -5.04 | -0.02 0.01 -0.01 | 0.00 0.00 | -1.72 -1.72", "O10 | -0.66 -4.50 -5.04 | 0.01 -0.02 -0.01 | 0.00 0.00 | -1.73 -1.72"]}, "curves_in_HSE06": {"columns": "x | Q in u½Å | the cell's energy in eV above its own minimum, of La_Al–Cu_i(0) | of La_Al–Cu_i(-1). Brackets mark a point that the curve leaves out, as one charge's electrons are changing their state there or before it, and a dash one that wasn't obtained.", "points": ["-0.86 | -3.69 | 2.632 | (4.607)", "-0.65 | -2.81 | 1.426 | (3.384)", "-0.45 | -1.92 | 0.624 | (2.528)", "-0.24 | -1.03 | 0.167 | (1.929)", "0.00 | 0.00 | 0.000 | 1.423", "0.17 | 0.72 | 0.070 | 1.125", "0.33 | 1.43 | 0.262 | 0.843", "0.50 | 2.15 | 0.551 | 0.571", "0.67 | 2.86 | 0.919 | 0.313", "0.83 | 3.57 | 1.368 | 0.099", "1.00 | 4.29 | 1.942 | 0.000", "1.21 | 5.20 | 3.075 | 0.302", "1.29 | 5.52 | 3.685 | 0.635", "1.39 | 5.97 | 4.893 | 1.467", "1.48 | 6.35 | 6.413 | 2.685"]}, "host_crystal": {"primitive_cell_Å": ["-4.7596 0.0000 0.0000", "2.3798 -4.1219 0.0000", "-2.3798 1.3740 4.3321"], "supercell_matrix": [[-2, -3, -1], [0, 2, -1], [3, 0, -1]], "nearest_image_Å": 12.7, "means_over_directions_in_r²SCAN": {"optical_permittivity": 3.1, "static_permittivity": 10.1, "mean_longitudinal_optical_phonon_meV": 108}, "masses_of_one_band_and_valley_in_HSE06": {"electron": {"density_of_states": 0.38, "harmonic_mean": 0.38}, "hole": {"density_of_states": 2.1, "harmonic_mean": 0.9}}}, "notes_on_the_results": {"notes_with_values_in_HSE06_unless_they_name_another_method": ["This La_Al–Cu_i(0) lies 0.25 eV above the lowest that was found at that charge, and so is metastable. The level between the two charges' lowest states is at 6.73 eV from the valence band's edge.", "La_Al–Cu_i(0) is never the lowest charge (a negative U), by at least 0.20 eV: +1 and -1 are equal at 6.93 eV from the valence band's edge.", "In HSE06, DD-r²SCAN and HISS an atom moves by over 0.6 Å, so one straight vibration describes the change only roughly.", "In r²SCAN an atom ended over 0.25 Å from its start, so the values are for another structure than HSE06's.", "In r²SCAN a curve has a hump between the minima, so the straight line is a poor path, and its barriers, phonon energies and cross-sections may be far off."]}, "run_times": ["HSE06 relaxation and search for lower electronic states in our DFT code, 4 runs (191 atoms): 22 to 31 s each on one H100.", "HSE06 in our DFT code: both charges' relaxations, the points of both curves, and the searches for lower electronic states (191 atoms): 182 s on one H100.", "HSE06 relaxation of the perfect supercell, and band edges in the primitive cell, in our DFT code (190 atoms): 22 s on one H200.", "HSE06 electron–phonon couplings with the band edges in our DFT code (191 atoms): 108 s on one H100.", "DD-r²SCAN in our DFT code: both charges' relaxations, the points of both curves, and the searches for lower electronic states (191 atoms): 222 s on one H100.", "DD-r²SCAN relaxation of the perfect supercell, and band edges in the primitive cell, in our DFT code (190 atoms): 14 s on one H200.", "HISS in our DFT code: both charges' relaxations, the points of both curves, and the searches for lower electronic states (191 atoms): 247 s on one H100.", "HISS relaxation of the perfect supercell, and band edges in the primitive cell, in our DFT code (190 atoms): 28 s on one H200.", "r²SCAN in our DFT code: both charges' relaxations, the points of both curves, and the searches for lower electronic states (191 atoms): 969 s on 32 vCPUs (Intel Xeon 6975P-C).", "r²SCAN relaxation of the perfect supercell, and band edges in the primitive cell, in our DFT code (190 atoms): 12 s on 32 vCPUs (AMD EPYC)."]}